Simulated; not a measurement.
{"formula": "SrSeO4", "space_group": "P2_1/c", "property": "relaxed structure and ground state", "method": {"name": "vdW-DF3-opt2", "program": "VASP 6.6.1", "in_general": "The crystal is relaxed with density functional theory in VASP, a plane-wave PAW code, using vdW-DF3-opt2, a nonlocal van der Waals functional, with spin. DFT starts from a learned potential's guess (PET-MAD or PET-OMat) where that lies near the starting structure, and from the starting structure too where the guess goes far. A few collinear magnetic orders are tried wherever a moment survives, and the relaxation keeps the starting symmetry unless such an order lowers it. All this is at 0 K, for perfectly ordered crystals, without zero-point energy, spin–orbit coupling or a Hubbard U. VASP gives the energies, forces and stresses, and our own optimiser moves the atoms and the cell, with the stress corrected for the finite cutoff."}, "values": {"volume_Å3_per_atom": 14.54, "density_g_per_cm3": 4.39, "formation_energy_eV_per_atom": -1.825, "band_gap_eV": 3.58, "least_direct_gap_eV": 3.6, "magnetic_order": "none"}, "structure": {"cell": {"a": 6.871, "b": 7.352, "c": 8.665, "beta": 127.13}, "sites": [["Sr", "4e", 0.1766, 0.1566, 0.2783], ["Se", "4e", 0.3103, 0.665, 0.1944], ["O", "4e", 0.1141, 0.6601, 0.6138], ["O", "4e", 0.1906, 0.5032, 0.2486], ["O", "4e", 0.3308, 0.6107, 0.0174], ["O", "4e", 0.4038, 0.2151, 0.1211]], "relaxed_in": "vdW-DF3-opt2", "starting_structure": "a measured one from the Crystallography Open Database", "before_relaxation": {"space_group": "P2_1/c", "cell": {"a": 6.874, "b": 7.34, "c": 8.656, "beta": 127.08}, "sites": [["Sr", "4e", 0.1779, 0.1577, 0.2792], ["Se", "4e", 0.3078, 0.6651, 0.1936], ["O", "4e", 0.1158, 0.6625, 0.6154], ["O", "4e", 0.1932, 0.5052, 0.2484], ["O", "4e", 0.3257, 0.6094, 0.0192], ["O", "4e", 0.412, 0.2167, 0.1248]]}}, "measured": ["Measured at an unlisted temperature: a = 6.874 Å, b = 7.340 Å, c = 8.656 Å and β = 127.08° (Effenberger and Pertlik, Zeitschrift für Kristallographie, 1986; COD 9014342). The relaxed volume is 0.2% larger. In the measured cell, the relaxed fractional coordinates put every atom within 0.05 Å of its measured place."], "notes_on_the_results": {"notes": ["Relaxed SrSeO₄: space group P2_1/c, 24 atoms in the primitive cell, 14.54 Å³ per atom, 4.39 g/cm³", "Neighbours: Sr has 9 O at 2.56 to 2.99 Å [1 more O at 3.30 Å]. Se has 4 O (1 at 1.66, 2 at 1.67 and 1 at 1.68 Å) [SeO₄ tetrahedron, angles 103 to 115°]. O1 has 1 Se at 1.68 Å and 3 Sr (1 at 2.63, 1 at 2.71 and 1 at 2.99 Å). O2 has 1 Se at 1.67 Å and 2 Sr at 2.57 and 2.64 Å. O3 has 1 Se at 1.67 Å and 2 Sr at 2.57 and 2.73 Å. O4 has 1 Se at 1.66 Å and 2 Sr at 2.56 and 2.66 Å.", "Formation energy: −1.825 eV per atom, from fcc Sr (space group Fm-3m), trigonal Se (space group P3_121) and O₂ molecules.", "Magnetism: no moments survive from a start with parallel spins.", "Band gap (vdW-DF3-opt2): 3.58 eV, indirect, from the zone-boundary point k = (0.5, 0, 0) to Γ. The least direct gap is 3.60 eV, at Γ. Here k is in the reciprocal axes of the conventional cell."]}, "run_times": {"this_calculation": ["The learned potential PET-MAD, first guess at the structure, which DFT may not use (24 atoms): 9 s on 4 vCPUs (Intel Xeon).", "VASP, vdW-DF3-opt2 single point, 2 runs (24 atoms): 1.7 min (16 k-points, spin-polarised, light settings) and 2.4 min (60 k-points) on 32 vCPUs.", "The learned potential PET-OMat, finite-difference Hessian to precondition DFT's relaxation (24 atoms): 19 s on 4 vCPUs (AMD EPYC).", "VASP, vdW-DF3-opt2 relaxation (24 atoms, 16 k-points, 5 steps): 4.2 min on 32 vCPUs (Intel Xeon).", "VASP, vdW-DF3-opt2 single point with band energies (24 atoms, 36 k-points, bands at 109 k-points): 4.9 min on 32 vCPUs (Intel Xeon).", "Together these used 7.1 vCPU-hours."]}}